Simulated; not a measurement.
{"formula": "K2VF5·H2O", "space_group": "C2/c", "property": "magnetic ordering temperature, exchange couplings and magnons", "method": {"name": "r²SCAN+U (U = 1 eV on V) fit to collinear orders' energies, with a classical Monte Carlo", "program": "The DFT code and UppASD 6.0.2", "known_error": "On oxides and fluorides with a U it was mostly too low, and came within a quarter of the measured ordering temperature for 7 of 9 in our first test but only 1 of 11 in a second, where it gave 0.1 to 2 times the measured one, and it was far too high for a ferromagnetic iodide."}, "notes": ["These values belong to the calculated collinear order, which may well not be the real one, and another order would have others.", "The couplings are from the energies of collinear orders, with the relaxed crystal held. 16 runs were made, in cells of up to 44 atoms. The k-meshes have 16 to 32 points.", "The Curie–Weiss temperature is much rougher than an ordering temperature, and can have the wrong sign where couplings compete.", "A coupling's neighbours are the number of such pairs that an atom of its first site has, on average.", "With the same couplings, quantum spins S would have mean-field and Curie–Weiss temperatures (S + 1)/S times as large as these classical ones.", "With a U the couplings and magnons may still be too strong. Classical spins order too low, which can hide that in the temperature.", "The remaining notes are on the crystal's structure and ground state.", "In our tests on five chlorides and bromides, the gap in r²SCAN with a U was up to 1.5 eV too narrow. We have tested no fluoride, whose gap may be several eV too narrow.", "r²SCAN+U can choose the wrong magnetic order, or give one to a crystal that really has none."], "caution": "The crystal's structure or ground state is in some doubt; see the notes after the results.", "structure": {"cell": {"a": 9.617, "b": 7.991, "c": 7.845, "beta": 98.14}, "sites": [["K", "8f", 0.1994, 0.0047, 0.0367], ["V", "4e", 0, 0.2977, 0.25], ["O", "4e", 0, 0.5587, 0.25], ["H", "8f", 0.0297, 0.3729, 0.6574], ["F", "4e", 0, 0.0501, 0.25], ["F", "8f", 0.0807, 0.2958, 0.4893], ["F", "8f", 0.1846, 0.3036, 0.1865]], "relaxed_in": "r²SCAN+U (U = 1 eV on V)", "starting_structure": "a measured one from the Crystallography Open Database"}, "values": {"curie_temperature_K": 0.24, "mean_field_temperature_K": 0.78, "curie_weiss_temperature_K": 0.78, "model_keeps_the_order": true, "magnon_bandwidth_meV": 0.41, "spin_wave_stiffness_meV_Å2": 0.26, "exchange_stiffness_pJ_per_m": 0.0, "mean_spins_with_what_they_induce_μB": {"V": 2.0}, "chief_couplings": [{"pair": "V–V", "distance_Å": 5.08, "neighbours": 2, "J_meV": 0.1}, {"pair": "V–V", "distance_Å": 5.81, "neighbours": 2, "J_meV": 0.0}, {"pair": "V–V", "distance_Å": 6.17, "neighbours": 2, "J_meV": 0.0}, {"pair": "V–V", "distance_Å": 6.25, "neighbours": 4, "J_meV": 0.0}, {"pair": "V–V", "distance_Å": 6.67, "neighbours": 2, "J_meV": 0.0}, {"pair": "V–V", "distance_Å": 7.85, "neighbours": 2, "J_meV": 0.0}, {"pair": "V–V", "distance_Å": 7.99, "neighbours": 2, "J_meV": 0.0}]}, "ground_state": {"method": "r²SCAN+U", "program": "dft", "energy_above_hull_meV_per_atom": 0, "magnetic_order": "ferromagnetic", "kind_of_order_is_decided_in_this_method": false}, "notes_on_the_results": {"notes": ["They are fitted to E = −Σ J e·e over pairs of unit vectors, so a positive J favours parallel spins. There are 7 couplings, out to 8.0 Å, which take in those of longer bonds. The fit misses the energies by 0.00 meV per spin, where those energies span 0.21 meV per spin.", "All of one atom's couplings add up to: V +0.20 meV.", "In the model this order is stable against every small turn, so no spiral, canting or other order lies lower.", "The magnons are from linear spin-wave theory without anisotropy. Their stiffness is the geometric mean of three principal values that run from 0.07 to 1.6 meV Å².", "The remaining notes are on the crystal's structure and ground state.", "The magnetic order is undecided, since the lowest states are too close to rank with confidence."]}, "run_times": {"this_property": ["r²SCAN+U single point, 2 runs (22 atoms, 32 k-points, spin-polarised): 18 to 25 s each on 4 vCPUs (AMD EPYC).", "r²SCAN+U single point, 14 runs (44 atoms, spin-polarised): from 13 s (3×3×3 k-mesh) to 24 s (16 k-points) on 16 vCPUs (AMD EPYC), summing to 3.8 min.", "UppASD, classical Heisenberg Monte Carlo temperature scan with the model's ground state and spin waves (2 spins and 16 couplings per cell, supercells of some thousands of spins): 15 s on 16 vCPUs (Intel Xeon).", "Together these used 68 vCPU-minutes."]}}